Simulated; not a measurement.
{"formula": "AcPtBr", "space_group": "P-3m1", "property": "effective masses", "method": {"name": "r²SCAN+rVV10 without spin–orbit coupling or phonons, as the bare bands' conductivity masses, averaged over each edge's carriers at 300 K", "program": "The DFT code and BoltzTraP2 26.3.1", "known_error": "In our tests against HSE06 with spin–orbit coupling, r²SCAN's mean masses were 8% off for the electrons of 12 semiconductors and 13% off for the holes of nine, which were mostly too light."}, "notes": ["A carrier's mass is the harmonic mean over directions.", "The distance to the next band is the least at one k-point, among the states within 0.1 eV of the edge.", "Spin–orbit coupling on its heavy atoms can change the masses markedly.", "Coordinates of k are in the reciprocal axes of the conventional cell.", "The remaining notes are on the crystal's structure and ground state.", "In our tests on compounds of Rh, Ir, Pd, Pt or Au with oxygen or a halogen, the gap in r²SCAN+rVV10 was typically 30 to 50% narrower than HSE06's, which may itself be too wide."], "values": {"electron_mass_mₑ": 1.7, "electron_masses_by_direction_mₑ": {"in the ab plane": 1.2, "along c": 11}, "electron_density_of_states_mass_mₑ": 2.6, "effective_density_of_conduction_states_at_300_K_per_cm3": 1.1e+20, "conduction_bottom_at": "K", "distance_to_the_next_conduction_band_eV": 0.2, "hole_mass_mₑ": 1.5, "hole_masses_by_direction_mₑ": {"in the ab plane": 1.1, "along c": 15}, "hole_density_of_states_mass_mₑ": 8.0, "effective_density_of_valence_states_at_300_K_per_cm3": 5.7e+20, "valence_top_at": "near k = (0.18, 0.18, 0.05)", "distance_to_the_next_valence_band_eV": 0.71}, "structure": {"cell": {"a": 4.484, "c": 10.852}, "sites": [["Pt", "2d", "1/3", "2/3", 0.0358], ["Ac", "2c", 0, 0, 0.1867], ["Br", "2d", "1/3", "2/3", 0.6361]], "relaxed_in": "r²SCAN+rVV10", "starting_structure": "a calculated one from the Alexandria database"}, "ground_state": {"method": "r²SCAN+rVV10", "program": "dft", "energy_above_hull_meV_per_atom": 54, "magnetic_order": "none"}, "notes_on_the_results": {"notes": ["The remaining notes are on the crystal's structure and ground state.", "The crystal's relaxation began in space group C2/m with 6 atoms in the primitive cell, and ended within 0.03 Å of the higher symmetry of space group P-3m1."]}, "run_times": {"this_property": ["r²SCAN+rVV10 single point with band energies, 3 runs (6 atoms, 50 k-points): from 20 s (bands at 1 k-point) to 35 s (bands at 70 k-points) on 4 vCPUs (Intel Xeon), summing to 80 s.", "r²SCAN+rVV10 single point with band energies, 4 runs (6 atoms, 50 k-points): from 7 s (bands at 263 k-points) to 28 s (bands at 294 k-points) on 16 vCPUs, summing to 52 s.", "BoltzTraP2, band interpolation and Boltzmann transport (6 atoms, 4 bands, 624 irreducible k-points): 27 s on 4 vCPUs (AMD EPYC).", "Together these used 21 vCPU-minutes."]}}